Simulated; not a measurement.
{"material": "amorphous Al₇₆La₂₄ oxide", "family": "amorphous high-κ oxides", "design": {"base": "Al", "second": "La", "second_percent": 24, "third": null, "third_percent": 0, "fourth": null, "fourth_percent": 0, "nitrogen": 0}, "nominal_atomic_percent": {"Al": 30.4, "La": 9.6, "O": 60.0}, "method": "One cell of this glass, which learned potentials quenched from the melt and DFT then relaxed. One cell's values scatter about the glass's. Springs kept the hot anions from pairing. So fast a quench leaves more disorder than a real glass has, and the composition may really crystallise or unmix. VASP then calculated the cells in r²SCAN+rVV10 at one k-point, without spin. A cell counts as relaxed if no force is over 0.15 eV/Å. A learned potential proposes how the ions follow a strain or a field, and directions in which it slides are pinned. That can leave one cell's modulus a fifth too high. The moduli are Voigt's averages, an upper bound. Neighbours are counted within 1.32 times the cation's usual distance to its three nearest anions, and their means are over the cations. The mean bond length averages each kind of bond's median. The formation energy is from the elements' crystals and molecules, whose runs had their own cutoff and k-meshes, with no correction. The electrons' responses are plain r²SCAN's. The spectrum is of independent electrons on a finer mesh, with the empty bands raised by HSE06's shift. Tauc's line is fitted where α is 30,000 to 200,000 per cm, and no gap is given where it ends well below the cells' lowest transitions. The index is at 633 nm, from ε∞ in a finite field, with that spectrum's dispersion.", "check_against_measurements": {"summary": "Against measurements on dense films and bulk glasses of oxides and oxynitrides, this method's mean error, and its root-mean-square error in a change, were: density 1% low and 5% (45 cases); Young's modulus 18% low and 21% (29 cases); index 1% high and 3% (34 cases); dielectric constant κ 3% low and 37% (76 cases); Tauc gap 13% low and 23% (31 cases, and 1 with no value). Over amorphous materials of all sorts, they were 1% high and 2% for 50 bond lengths, and 1% high and 13% for 53 coordination numbers. No formation energy or thermal conductivity was compared.", "properties": {"density": {"bar": "met", "least_change_taken_as_resolved": "12%"}, "Young's modulus": {"bar": "missed, with an error in a change of 21% (23% among films), against a bar of 11% and 64% for predicting no change", "least_change_taken_as_resolved": "26%"}, "refractive index": {"bar": "missed, with an error in a change of 4.1% among films, against a bar of 3.5% and 19% for predicting no change", "least_change_taken_as_resolved": "7%"}, "dielectric constant κ": {"bar": "missed, with an error in a change of 37% (45% among films), against a bar of 15% and 90% for predicting no change", "least_change_taken_as_resolved": "57%"}, "Tauc gap": {"bar": "missed, with an error in a change of 23%, against a bar of 9% and 39% for predicting no change", "least_change_taken_as_resolved": "26%"}, "mean bond length": {"bar": "missed, with an error in a change of 2.7% among films, against a bar of 2% and 22% for predicting no change", "least_change_taken_as_resolved": "4%"}, "mean coordination number": {"bar": "missed, with an error in a change of 13% (15% among films), against a bar of 10% and 69% for predicting no change", "least_change_taken_as_resolved": "17%"}}}, "atoms_in_the_cell": {"Al": 30, "La": 10, "O": 60}, "density_g_per_cm3": 4.204, "youngs_modulus_gpa": 118.249, "mean_coordination": 5.225, "mean_bond_length_angstrom": 2.049, "formation_energy_ev_per_atom": -3.36, "bulk_modulus_gpa": 95.531, "shear_modulus_gpa": 45.702, "failures": [], "structure_from_the_learned_potential": {"cubic_cell_side_angstrom": 10.758, "positions_angstrom": {"Al": [[7.985, 1.497, 1.762], [1.428, 8.977, 1.291], [1.723, 9.049, 6.793], [3.314, 6.94, 1.104], [9.464, 9.15, 5.392], [9.555, 4.351, 8.749], [8.036, 7.125, 3.79], [10.43, 9.416, 8.502], [5.736, 1.163, 9.217], [8.494, 4.255, 0.764], [4.991, 9.159, 7.756], [1.099, 10.558, 3.996], [6.165, 9.263, 5.218], [6.281, 3.974, 7.673], [0.759, 6.5, 7.428], [8.641, 0.771, 4.24], [3.172, 2.054, 3.618], [2.774, 0.127, 9.214], [7.437, 9.44, 9.718], [2.551, 4.083, 2.113], [8.945, 9.163, 1.378], [2.026, 7.762, 4.327], [3.371, 10.526, 1.511], [4.794, 8.085, 3.17], [4.795, 2.159, 1.109], [2.572, 7.361, 9.242], [0.922, 2.572, 5.588], [0.818, 1.836, 8.099], [10.466, 3.35, 2.885], [5.676, 0.53, 3.075]], "La": [[8.675, 4.182, 5.471], [7.703, 7.077, 7.452], [4.124, 1.56, 6.561], [5.723, 4.581, 3.093], [0.077, 1.295, 0.362], [10.683, 6.496, 1.23], [8.377, 1.105, 7.459], [6.247, 6.609, 10.694], [3.14, 3.94, 9.509], [4.226, 6.063, 6.455]], "O": [[3.15, 3.79, 3.754], [10.474, 1.823, 6.619], [10.559, 0.366, 8.937], [5.094, 0.222, 1.355], [1.49, 7.178, 5.974], [6.138, 2.099, 7.753], [10.587, 9.394, 6.707], [7.592, 8.564, 0.431], [1.984, 9.431, 5.016], [8.173, 3.678, 7.835], [7.744, 5.416, 3.809], [0.913, 8.08, 8.439], [2.112, 10.618, 7.589], [5.373, 10.331, 6.469], [5.749, 7.905, 6.464], [1.549, 10.477, 2.311], [8.05, 1.984, 5.359], [3.392, 8.276, 7.847], [4.04, 3.844, 1.185], [7.901, 9.978, 5.557], [9.62, 4.637, 2.084], [0.145, 3.731, 4.543], [9.005, 7.829, 2.534], [10.1, 10.391, 4.247], [6.469, 7.876, 3.946], [10.027, 5.621, 7.522], [6.92, 4.833, 1.145], [6.293, 2.285, 2.116], [6.358, 5.572, 8.547], [10.748, 3.126, 9.094], [4.727, 1.591, 4.266], [3.251, 1.556, 1.956], [4.486, 10.722, 8.817], [4.409, 3.959, 7.665], [1.773, 1.396, 4.505], [1.082, 3.117, 1.825], [2.388, 10.205, 0.016], [2.012, 2.765, 6.941], [3.692, 7.207, 4.335], [4.921, 2.32, 10.153], [2.133, 5.846, 8.315], [8.918, 0.123, 1.094], [8.654, 2.563, 0.472], [7.41, 0.283, 3.106], [6.167, 8.518, 8.931], [8.774, 8.928, 8.669], [6.294, 4.725, 6.003], [5.049, 9.777, 3.83], [1.883, 7.631, 0.135], [10.533, 8.941, 0.603], [3.925, 6.543, 10.179], [2.136, 1.749, 9.416], [4.911, 6.675, 1.98], [2.168, 5.694, 1.686], [3.487, 8.705, 1.873], [9.348, 1.981, 2.998], [9.133, 5.275, 10.202], [8.947, 7.474, 5.3], [1.11, 7.891, 2.844], [7.225, 0.37, 9.504]]}}, "structure_relaxed_by_dft": {"cubic_cell_side_angstrom": 10.765, "positions_angstrom": {"Al": [[7.985, 1.501, 1.77], [1.438, 8.983, 1.304], [1.722, 9.062, 6.8], [3.299, 6.941, 1.09], [9.468, 9.157, 5.398], [9.579, 4.348, 8.758], [8.031, 7.127, 3.794], [10.438, 9.418, 8.496], [5.733, 1.157, 9.216], [8.518, 4.262, 0.768], [4.991, 9.162, 7.756], [1.103, 10.573, 4.013], [6.17, 9.272, 5.213], [6.284, 3.99, 7.687], [0.755, 6.503, 7.427], [8.648, 0.775, 4.254], [3.17, 2.063, 3.62], [2.779, 0.116, 9.229], [7.452, 9.44, 9.71], [2.543, 4.08, 2.099], [8.944, 9.168, 1.382], [2.028, 7.762, 4.338], [3.382, 10.529, 1.518], [4.789, 8.086, 3.17], [4.799, 2.158, 1.095], [2.561, 7.372, 9.243], [0.929, 2.572, 5.606], [0.832, 1.819, 8.112], [10.474, 3.344, 2.893], [5.669, 0.533, 3.075]], "La": [[8.689, 4.212, 5.486], [7.699, 7.07, 7.452], [4.13, 1.548, 6.554], [5.721, 4.585, 3.062], [0.069, 1.257, 0.376], [10.677, 6.518, 1.224], [8.386, 1.133, 7.472], [6.231, 6.624, 10.693], [3.11, 3.935, 9.516], [4.207, 6.085, 6.477]], "O": [[3.163, 3.804, 3.736], [10.495, 1.818, 6.635], [10.567, 0.358, 8.94], [5.107, 0.219, 1.346], [1.493, 7.174, 5.975], [6.137, 2.118, 7.766], [10.602, 9.393, 6.704], [7.614, 8.552, 0.411], [1.991, 9.434, 5.024], [8.184, 3.677, 7.853], [7.742, 5.415, 3.811], [0.914, 8.083, 8.434], [2.099, 10.631, 7.605], [5.377, 10.334, 6.466], [5.749, 7.915, 6.466], [1.567, 10.478, 2.331], [8.069, 2.007, 5.366], [3.384, 8.291, 7.846], [4.037, 3.841, 1.171], [7.906, 9.994, 5.549], [9.646, 4.642, 2.09], [0.146, 3.728, 4.556], [9.005, 7.843, 2.546], [10.113, 10.406, 4.259], [6.465, 7.884, 3.943], [10.031, 5.61, 7.515], [6.941, 4.855, 1.134], [6.292, 2.296, 2.109], [6.398, 5.571, 8.594], [0.011, 3.125, 9.103], [4.725, 1.592, 4.27], [3.274, 1.55, 1.968], [4.487, 10.716, 8.812], [4.416, 3.999, 7.684], [1.782, 1.401, 4.523], [1.088, 3.079, 1.844], [2.388, 10.218, 0.029], [2.027, 2.761, 6.956], [3.696, 7.207, 4.342], [4.9, 2.309, 10.143], [2.122, 5.851, 8.326], [8.896, 0.117, 1.098], [8.67, 2.566, 0.49], [7.403, 0.307, 3.125], [6.17, 8.525, 8.93], [8.781, 8.925, 8.653], [6.317, 4.783, 6.04], [5.042, 9.784, 3.825], [1.881, 7.653, 0.124], [10.544, 8.97, 0.626], [3.921, 6.562, 10.168], [2.144, 1.738, 9.428], [4.888, 6.662, 1.983], [2.145, 5.671, 1.611], [3.495, 8.702, 1.864], [9.351, 1.98, 3.005], [9.178, 5.273, 10.217], [8.935, 7.479, 5.308], [1.132, 7.876, 2.843], [7.223, 0.363, 9.498]]}}, "run_times": ["melt and quench on the learned potential PET-MAD-S 1.6 (with VASP's single points, to correct its pressure), 5 runs (100 atoms): 2,953 to 6,976 s each on 4 vCPUs (AMD EPYC, Intel Xeon).", "r²SCAN+rVV10 relaxation in VASP, 6 runs (100 atoms): 258 to 905 s each on 16 vCPUs (AMD EPYC, Intel Xeon).", "r²SCAN response to a field in VASP, 4 runs (100 atoms): 835 to 1,955 s each on 16 vCPUs (AMD EPYC, Intel Xeon).", "r²SCAN+rVV10 force constants in VASP, 4 runs (100 atoms): 545 to 997 s each on 16 vCPUs (AMD EPYC, Intel Xeon).", "r²SCAN+rVV10 elastic constants in VASP, 6 runs (100 atoms): 880 to 1,520 s each on 16 vCPUs (AMD EPYC, Intel Xeon).", "HSE06 levels in VASP, 4 runs (100 atoms): 129 to 681 s each on 16 vCPUs (AMD EPYC, Intel Xeon).", "r²SCAN optical spectrum in VASP, 4 runs (100 atoms): 625 to 1,635 s each on 16 vCPUs (AMD EPYC, Intel Xeon).", "melt and quench on the learned potential PET-MAD-S 1.6 (100 atoms): 7,031 s on 4 vCPUs (AMD EPYC)."]}